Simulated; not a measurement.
{"step": "SiH3Cl* → SiH3* + Cl*", "covered_by": "Pt*, 28 in the cell, or 17.7 a nm²", "face": "PtSi(011)", "about": "Part of a network of reactions for the thermal atomic layer deposition of PtSi on itself. The slab was cut from the crystal at rev-vdW-DF2's lattice (a = 5.657, b = 3.626, c = 5.967 Å), and is 8.2 Å thick, with its lowest 50% of atoms held and Si outermost. In rev-vdW-DF2 it had the lowest surface energy of 37 endings of 9 low-index faces that aren't polar, each in its smallest cell, at chemical potentials midway between those of the film's equilibria with its two neighbouring solids. In rev-vdW-DF2's tests of this slab with Cl, CO and an adatom, a finer k-mesh than the energies' moved an energy of adsorption by up to 0.02 eV (1.4%), and more held layers by 0.11 eV (9.7%), where the percentages are of those energies' mean size.", "method": "Plane-wave PAW DFT in our DFT code. rev-vdW-DF2 made the structures and vibrations, from starts that learned potentials proposed, and r²SCAN+rVV10, optB88-vdW and RPBE are single points on those structures. optB88-vdW is close kin to rev-vdW-DF2, so their agreement shows little. RPBE has no dispersion, so it binds large fragments too weakly, to the slab and to each other. A star marks what is adsorbed. Energies are electronic, with no zero-point energy unless they say so. PET-MAD ran with D3 dispersion. The slab is Pt48Si48, with its lowest 48 atoms held, in a cell of 1.58 nm² by 27.5 Å, with a dipole correction. Its k-mesh is 2×2 shifted for structures and 2×2 shifted for energies, which are extrapolated from a Gaussian smearing of 0.2 eV. Each energy had a search for lower electronic states. rev-vdW-DF2's also tested for a magnet, and the other methods have spin only where it found one. In a bond or a structure the slab's atoms are marked (s) and the layer's (l), and z is from the slab's highest atom under the layer alone. Atoms count as bonded within 1.22 times the sum of their covalent radii plus 0.1 Å, and hollows of different stacking aren't told apart. Wavenumbers are with the slab held still, so by the reduced mass the stretch of a bond to one of its atoms is too low, by up to about half where that atom is much the lighter. The layer is held still too, so the stretch of a heavy atom's bond to one of its light atoms can be several times too low. The layer serves as the surface. Its atoms stay near their places in the lowest arrangement found in which all touch the slab, and none of the slab's moves by over about 1.8 Å. Each energy is taken against that layer alone. Whatever the equation names is added to the whole layer. Whether such a layer would form, or last at a process's temperature, isn't tested here. Each reactant and product is at its lowest found, in a cell of its own with the whole layer. But SiH3Cl* was sought by landing the free molecule, so a lower form may lie behind a barrier. A path may pass through such a form, and the values still count from the given one.", "the_layer_alone_in_rev-vdW-DF2": {"copies_by_their_bonds": {"Pt to 1 Si": 14, "Pt to 1 Pt and 2 Si": 4, "Pt to 2 Pt and 1 Si": 4, "Pt to 1 Pt and 1 Si": 4, "Pt to 3 Pt and 2 Si": 2}, "contacts_of_bonding_length_between_copies": {"Pt–Pt": 84}, "it_rebuilds_the_face": "It moves atoms of the slab by up to about 1.1 Å."}, "search": "The learned potential PET-MAD began 18 scans and 40 guesses with the bonds half made, and refined the lowest. DFT tried 2 of its lowest paths, and a lower one may exist. Moves between sites are taken to be faster than the step.", "known_errors": ["Against 15 barriers of small molecules on Ru, Rh, Ir and NiAl, derived from measurements (three are those of functionals that match molecular beams, one of them RPBE), the mean absolute error was 0.41 eV (46% of the mean size) in rev-vdW-DF2, 0.50 (55%) in r²SCAN+rVV10, 0.35 (39%) in optB88-vdW and 0.16 (18%) in RPBE. On average rev-vdW-DF2 put the 7 from the gas 0.56 eV (77%) too low, the 5 splittings on the surface 0.29 eV (31%) too low and the 3 recombinations 0.28 eV (22%) too high. In rev-vdW-DF2, 29 differences between them of over 0.2 eV (0.87 on average) were 58% off, and 86% had the right sign. So rev-vdW-DF2 missed our pass mark (0.2 eV and 25%, with differences under 50% off and 85% right in sign). RPBE met it. Trends between faces are barely tested. No measured case had a halogen, a precursor or a large ligand, or was on Mo or a silicide.", "That check is of clean faces. Among spectators only two values were checked, water's binding among O on Ru and CO's barrier to burning among O on Rh (with 0.44 of a layer, against the measured 0.5), and the mean absolute error was 0.18 eV (20% of the mean size) in rev-vdW-DF2, 0.33 (37%) in r²SCAN+rVV10, 0.18 (21%) in optB88-vdW and 0.27 (30%) in RPBE. These are too few for a pass.", "A lower arrangement may exist. A fragment that is no step's reactant has seldom had such a start.", "Of 161 random states and tops on covered faces, a search twice as long from another seed found one lower by over 0.1 eV for 29 (18%), by 1.12 eV at most, and only a higher one for 25. It found one for 1 of the 2 that had none.", "In 14 random cases with no spin in the narrower cells, VASP's r²SCAN+rVV10 gave the saddles' heights over their two ends within 0.008 eV of this program's on average (1.0% of their mean size), and 0.04 eV at worst."], "outcome": "On the lowest proposed path DFT couldn't converge this step's saddle, so the barrier is only an estimate, which may be too high or too low. The top is no stationary point: DFT relaxed it with its reacting coordinates held where PET-MAD's path was highest, and with springs on any other bond within the adsorbate that was about to part. Its distances from the slab were held too, as a first relaxation slid away from that point or was otherwise unsound. ", "top_above_the_reactants_eV": {"clean": {"rev-vdW-DF2": 0.43, "r²SCAN+rVV10": 0.42, "optB88-vdW": 0.51, "RPBE": 0.7}}, "top_above_the_free_molecule_eV": {"clean": {"rev-vdW-DF2": 0.12, "r²SCAN+rVV10": 0.07, "optB88-vdW": 0.11, "RPBE": 0.88}}, "top_above_the_products_eV": {"clean": {"rev-vdW-DF2": 1.8, "r²SCAN+rVV10": 2.06, "optB88-vdW": 1.81, "RPBE": 2.08}}, "reaction_energy_eV": {"covered": {"rev-vdW-DF2": -1.21, "r²SCAN+rVV10": -1.38, "optB88-vdW": -1.08, "RPBE": -1.12, "range": "0.30 eV, 25% of their mean size (0.30 eV without RPBE)", "signs": "agree"}, "clean": {"rev-vdW-DF2": -1.37, "r²SCAN+rVV10": -1.64, "optB88-vdW": -1.31, "RPBE": -1.38}}, "in_rev-vdW-DF2": {"apart": {"SiH3Cl*": "H to 1 Pt", "Cl*": "Cl to 2 Pt", "SiH3*": "Si to 2 Pt; H to 1 Pt (×2)"}, "at_the_top": {"bonds_to_the_slab_Å": {"Cl5–Pt(l)": [2.6]}, "own_bonds_Å": {"Si1–H2": 1.49, "Si1–H3": 1.49, "Si1–H4": 1.52, "Si1–Cl5": 2.1}, "bader_charge_e": 0.11, "bader_charges_e": {"Si1": 2.62, "H2": -0.63, "H3": -0.62, "H4": -0.59, "Cl5": -0.68}, "work_function_eV": {"the_layer_alone": 5.58, "with_it": 5.15}, "wavenumbers_cm-1": "30 47 72 89 127 208 480 592 592 828 845 887 1905 2133 2180", "structure_Å": "Si1 0.00 0.00 4.26; H2 -0.44 0.39 5.62; H3 0.16 -1.47 4.08; H4 -0.91 0.60 3.21; Cl5 1.87 0.91 3.99; Pt(l) 2.98 -0.46 2.09"}}, "notes": ["SiH3Cl* is bound differently on the clean face (no bond to the slab), so the two faces' values are of unlike states.", "SiH3Cl* is taken as it lands from the gas, with no full bond from its Si to the slab. A form with one may be much lower, and may be the one in which it lands on another face.", "Past the top further bonds part, to give SiH2* + Cl* + H*, so the path doesn't end at the equation's products.", "Where a top lies below the reactants or the products, the barrier is only the rise to the higher of those.", "In RPBE the reactant lies above the free molecule at this structure, so barriers and rates from that state mean little there."], "doubts": ["Some of these results are doubtful; see the notes after them."], "notes_on_the_results": {"doubts": ["In rev-vdW-DF2 3 of 5 starts of SiH3Cl* didn't stay as they were. The lowest of those became SiHCl* + 2 H*, 1.88 eV below the given state, which may be short-lived.", "On PET-MAD 36 of 40 starts of SiH3Cl* broke up, so it may split as it lands. Its state is only the lowest that stayed whole.", "SiH3* is 0.52 eV higher in rev-vdW-DF2 in the lowest pose found with no bond past the usual limit."]}, "run_times": ["a search for a fragment's layers with the learned potential PET-MAD (128 atoms): 9,086 s on 16 vCPUs (AMD EPYC).", "anneals by molecular dynamics, and relaxations with a learned potential, and not DFT (124 atoms): 121 s on one shared H100.", "relaxations with a learned potential, and not DFT (124 atoms): 1 s on one shared H100.", "rev-vdW-DF2 relaxation of a slab in our DFT code, 4 runs (124 atoms): 258 to 484 s each on 16 vCPUs (AMD EPYC).", "rev-vdW-DF2 single point on a slab in our DFT code, with a search for lower electronic states, 4 runs (124 to 129 atoms): 82 to 2,155 s each on 16 vCPUs (AMD EPYC, Intel Xeon).", "a search for a fragment's poses with the learned potential PET-MAD (129 atoms): 561 s on 16 vCPUs (Intel Xeon).", "a search for a step's saddles with the learned potential PET-MAD, 2 runs (129 atoms): 2,500 to 2,628 s each on 16 vCPUs (AMD EPYC, Intel Xeon).", "rev-vdW-DF2 search for a saddle and its ends in our DFT code, with the learned potential PET-MAD choosing the steps (129 atoms): 10,228 s on 16 vCPUs (Intel Xeon).", "r²SCAN+rVV10 single point on a slab in our DFT code, with a search for lower electronic states, 2 runs (124 to 129 atoms): 578 to 641 s each on 16 vCPUs (Intel Xeon).", "optB88-vdW single point on a slab in our DFT code, with a search for lower electronic states, 2 runs (124 to 129 atoms): 150 to 153 s each on 16 vCPUs (Intel Xeon).", "RPBE single point on a slab in our DFT code, with a search for lower electronic states, 2 runs (124 to 129 atoms): 66 to 79 s each on 16 vCPUs (Intel Xeon).", "rev-vdW-DF2 relaxation of a held top in our DFT code, with the learned potential PET-MAD choosing the steps (129 atoms): 444 s on 16 vCPUs (Intel Xeon).", "rev-vdW-DF2 force constants of an adsorbate by finite differences in our DFT code (129 atoms): 2,531 s on 16 vCPUs (Intel Xeon)."]}